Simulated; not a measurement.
{"formula": "C16H15N3O3S", "space_group": "P-1", "property": "refractive index and optical absorption", "method": {"name": "r²SCAN+rVV10 by independent particles, moved to HSE06's gap, without excitons, local fields, phonons or spin–orbit coupling", "program": "dft", "known_error": "In our tests on three crystals of molecules or rare-gas atoms the refractive index was 6 to 9% too high, partly because their relaxed cells are denser than the measured ones."}, "notes": ["Local fields, which are strong in a molecule or a molecular ion, would lower the index most along its bonds, and can halve the birefringence, though they hardly changed a carbonate's.", "The onsets rest on HSE06's gap, which is too narrow in such crystals, and leave out excitons, which lower a real edge and so take back much of that error, or reverse it. In our two tests, that gap lay 0.3 and 0.4 eV above the measured edge of absorption.", "Coordinates of k are in the reciprocal axes of the conventional cell.", "The remaining notes are on the crystal's structure and ground state.", "In a crystal of molecules, the gap in r²SCAN+rVV10 was typically 35 to 45% narrower than by G₀W₀ in our tests."], "values": {"refractive_index_at_long_wavelengths": 1.9, "electronic_permittivity": 3.7, "refractive_index_at_589_nm": 2.04, "refractive_index_at_589_nm_by_polarisation": {"at 45° from b": 1.59, "nearly perpendicular to the bc plane": 1.94, "at 37° from c": 2.59}, "birefringence_at_long_wavelengths": 0.694, "birefringence_at_589_nm": 0.996, "abbe_number": 5.9, "onset_of_direct_absorption_at_1_per_μm_eV": 2.84, "onset_above_band_gap_eV": 0.13, "onset_of_direct_absorption_at_10_per_μm_eV": 2.96, "direct_absorption_at_589_nm_per_μm": 0, "efficiency_of_an_ideal_solar_cell_0.5_μm_thick_by_direct_absorption_percent": 6.1}, "structure": {"cell": {"a": 8.079, "b": 9.411, "c": 10.744, "alpha": 97.52, "beta": 105.81, "gamma": 111.82}, "sites": [["C", "2i", 0.0146, 0.3619, 0.3974], ["C", "2i", 0.0209, 0.6088, 0.1441], ["C", "2i", 0.05, 0.1223, 0.1307], ["C", "2i", 0.048, 0.5706, 0.7125], ["C", "2i", 0.0578, 0.0442, 0.7281], ["C", "2i", 0.0816, 0.5433, 0.246], ["C", "2i", 0.0969, 0.9716, 0.8298], ["C", "2i", 0.1301, 0.9793, 0.3356], ["C", "2i", 0.1762, 0.9069, 0.4431], ["C", "2i", 0.1723, 0.4384, 0.9197], ["C", "2i", 0.2343, 0.1417, 0.1917], ["C", "2i", 0.2239, 0.4107, 0.4667], ["C", "2i", 0.2421, 0.6171, 0.7801], ["C", "2i", 0.2762, 0.0719, 0.2951], ["C", "2i", 0.3032, 0.5515, 0.8813], ["C", "2i", 0.4214, 0.0697, 0.8509], ["H", "2i", 0.0148, 0.1777, 0.0514], ["H", "2i", 0.1255, 0.6983, 0.1171], ["H", "2i", 0.1673, 0.1161, 0.6941], ["H", "2i", 0.2209, 0.3891, 1.0003], ["H", "2i", 0.2502, 0.3974, 0.5684], ["H", "2i", 0.2715, 0.3337, 0.4153], ["H", "2i", 0.326, 0.9477, 0.5027], ["H", "2i", 0.3094, 0.654, 0.5268], ["H", "2i", 0.3458, 0.2141, 0.1595], ["H", "2i", 0.344, 0.7068, 0.7517], ["H", "2i", 0.4202, 0.0875, 0.3446], ["H", "2i", 0.3883, 0.0144, 0.7462], ["H", "2i", 0.4542, 0.5885, 0.9303], ["H", "2i", 0.4424, 0.1929, 0.8609], ["H", "2i", 0.4509, 0.9347, 0.0861], ["O", "2i", 0.2723, 0.9843, 0.8964], ["O", "2i", 0.3942, 0.5131, 0.2583], ["O", "2i", 0.4208, 0.7798, 0.3484], ["N", "2i", 0.045, 0.7966, 0.4664], ["N", "2i", 0.1159, 0.7378, 0.5688], ["N", "2i", 0.3421, 0.5757, 0.4736], ["S", "2i", 0.3289, 0.6107, 0.3274]], "relaxed_in": "r²SCAN+rVV10", "starting_structure": "a measured one from the Crystallography Open Database"}, "ground_state": {"method": "r²SCAN+rVV10", "program": "dft", "energy_above_hull_meV_per_atom": 281, "magnetic_order": "none"}, "notes_on_the_results": {"notes": ["Every transition is moved up by 0.68 eV, which makes the least direct gap 2.84 eV, as in HSE06. The band gap in HSE06 is 2.71 eV, and without phonons nothing is absorbed between the two.", "The transition across r²SCAN+rVV10's least direct gap, at the zone-boundary point k = (−0.5, 0.5, 0.5), is forbidden or nearly so: its Kane energy 2|p|²/m is under 0.01 eV. The first transition at that point whose mean Kane energy is 1 eV or more lies 0.13 eV higher.", "Some polarisation reaches 1 per μm at 2.84 eV, and at 3.30 eV all of them do, a spread of 0.46 eV. The first polarisation lies at 40° from c and the last nearly perpendicular to the bc plane, 89° apart.", "Up to 10 eV, the mean ε₂, smoothed by 0.1 eV, has peaks of 4.7 at 3.1 eV, 1.4 at 4.5 eV, 3.6 at 5.6 eV and 1.6 at 6.6 eV.", "The mean indices, the absorption, its onsets and the efficiency are from n and k averaged over the three principal polarisations, whose permittivities are the eigenvalues of the complex tensor. The electronic permittivity is the mean of those eigenvalues in the static limit, and so needn't be the mean index squared.", "Sunlight (AM1.5G) offers 3.9 mA/cm² above the band gap of 2.71 eV, of which a film 500 nm thick on a mirror, with no reflection at its front, absorbs 2.8 by direct transitions. With only the radiative loss of a perfect absorber with that gap, a film's efficiency would be 6.1%.", "The remaining notes are on the crystal's structure and ground state.", "Its volume ends 7% smaller than in the measured structure from which it began. The calculation leaves out thermal and zero-point expansion."]}, "run_times": {"this_property": ["HSE06 single point with band energies (76 atoms, 18 k-points, bands at 6 k-points): 50 s on 32 vCPUs (Intel Xeon).", "r²SCAN+rVV10 single point with independent-particle optics (76 atoms, 36 k-points, 294 bands, k·p interpolation between the k-points): 78 s on 16 vCPUs (AMD EPYC).", "r²SCAN+rVV10 single point with independent-particle optics (76 atoms, 36 k-points, 1 k-point for the optics, 97 empty bands): 37 s on 16 vCPUs (AMD EPYC).", "Together these used 57 vCPU-minutes."]}}